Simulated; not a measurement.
{"formula": "Nb4AlC3", "space_group": "P6_3/mmc", "property": "the elastic constants, and the bulk, shear and Young's moduli", "method": {"name": "small strains, starting from the crystal as relaxed in revPBE", "program": "our DFT code", "run_in": "revPBE", "as_run": ["Our DFT code strained the relaxed crystal, in revPBE."], "in_general": "The cell is strained slightly along each independent direction, its atoms are relaxed, and the elastic constants are read from the stresses, in the ground state's own method and magnetic order. The moduli are Hill's means for a dense polycrystal at 0 K. They say how a perfect crystal gives at first, and nothing of when it yields or breaks. Our DFT code, VASP or ABINIT gives the forces and stresses, and our own scripts fit the constants to them. Outside our DFT code they also relax the atoms, and they correct VASP's stress for its cutoff."}, "notes": ["Our DFT code strained the relaxed crystal, in revPBE."], "caution": "Some of these results are doubtful; see the notes after them.", "values": {"bulk_modulus_in_GPa": 210, "shear_modulus_in_GPa": 145, "Young's_modulus_in_GPa": 353}, "structure": {"cell": {"a": 3.157, "c": 24.402}, "sites": [["Nb", "4e", 0, 0, 0.1567], ["Nb", "4f", "1/3", "2/3", 0.055], ["Al", "2c", "1/3", "2/3", 0.25], ["C", "2a", 0, 0, 0], ["C", "4f", "1/3", "2/3", 0.6082]], "relaxed_in": "revPBE", "starting_structure": "a calculated one from the Materials Project"}, "notes_on_the_results": {"notes": ["Elastic constants in GPa (atoms relaxed under strains of about 2%, x along a and y in the plane of a and b): C₁₁ = 416, C₁₂ = 119, C₁₃ = 123, C₃₃ = 338, C₄₄ = 155.", "A polycrystal, by Hill's mean: bulk modulus 210 GPa, shear modulus 145 GPa, Young's modulus 353 GPa, Poisson's ratio 0.22.", "A strain moves atoms by up to 0.06 Å, so a constant may depend on the strain's size."]}, "run_times": {"this_calculation": ["Our DFT code, revPBE relaxation in a fixed cell for the elastic constants, 5 runs (16 atoms, 1,323 k-points): from 11 s (4 steps) to 1.8 min (5 steps) on 16 vCPUs (AMD EPYC), summing to 3.6 min.", "Our DFT code, revPBE single point for the elastic constants (16 atoms, 1,323 k-points): 7 s on 16 vCPUs (Intel Xeon).", "Together these used 59 vCPU-minutes."]}}